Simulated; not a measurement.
{"formula": "BeTe", "space_group": "P6_3mc", "property": "effective masses", "method": {"name": "r²SCAN without spin–orbit coupling or phonons, as the bare bands' conductivity masses, averaged over each edge's carriers at 300 K", "program": "The DFT code and BoltzTraP2 26.3.1", "known_error": "In our tests against HSE06 with spin–orbit coupling, r²SCAN's mean masses were 8% off for the electrons of 12 semiconductors and 13% off for the holes of nine, which were mostly too light."}, "notes": ["A carrier's mass is the harmonic mean over directions.", "The distance to the next band is the least at one k-point, among the states within 0.1 eV of the edge.", "Spin–orbit coupling on its heavy atoms can change the masses markedly.", "Spin–orbit coupling splits a degenerate valence top, and can make the holes' density-of-states mass lighter.", "The remaining notes are on the crystal's structure and ground state.", "The gap in r²SCAN is typically 20 to 30% too narrow, by our tests.", "With spin–orbit coupling a gap in r²SCAN is usually too narrow, so it needn't be nearer the real one than the gap without."], "structure": {"cell": {"a": 3.987, "c": 6.582}, "sites": [["Be", "2b", "1/3", "2/3", 0], ["Te", "2b", "1/3", "2/3", 0.3736]], "relaxed_in": "r²SCAN", "starting_structure": "a calculated one from the Materials Project"}, "values": {"electron_mass_mₑ": 0.36, "electron_masses_by_direction_mₑ": {"in the ab plane": 0.27, "along c": 1.3}, "electron_density_of_states_mass_mₑ": 1.4, "effective_density_of_conduction_states_at_300_K_per_cm3": 4.2e+19, "conduction_bottom_at": "M", "distance_to_the_next_conduction_band_eV": 0.7, "hole_mass_mₑ": 0.6, "hole_masses_by_direction_mₑ": {"in the ab plane": 0.52, "along c": 0.85}, "hole_density_of_states_mass_mₑ": 0.96, "effective_density_of_valence_states_at_300_K_per_cm3": 2.4e+19, "valence_top_at": "Γ", "distance_to_the_next_valence_band_eV": 0.0}, "ground_state": {"method": "r²SCAN", "program": "dft", "energy_above_hull_meV_per_atom": 6, "magnetic_order": "none"}, "notes_on_the_results": {"notes": ["Two bands meet at the valence top.", "The remaining notes are on the crystal's structure and ground state.", "The crystal lies 6 meV per atom above another structure of this formula, one from the Materials Project in space group F-43m."]}, "run_times": {"this_property": ["r²SCAN single point with band energies, 6 runs (4 atoms, 144 k-points): from 6 s (bands at 320 k-points) to 10 s (bands at 245 k-points) on 4 vCPUs (AMD EPYC), summing to 46 s.", "BoltzTraP2, band interpolation and Boltzmann transport (4 atoms, 5 bands, 617 irreducible k-points): 67 s on 4 vCPUs (Intel Xeon).", "Together these used 7.5 vCPU-minutes."]}}